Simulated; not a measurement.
{"formula": "LaMgCu", "space_group": "Pmma", "property": "orbital make-up of the electronic states", "method": {"name": "r²SCAN, with Löwdin's projections of the states", "program": "our DFT code", "known_error": "In our tests on 61 crystals, our DFT code and VASP agreed within 0.05 eV on a centre and 1 point on a share nine times in ten, but another choice of orbitals often changes a share by 10 to 60% of itself, and typically moves a centre by 0.1 eV, or by 0.3 for an early metal's d and 0.7 for a metal's p."}, "notes": ["Our DFT code projects the states on free atoms' orbitals, made orthogonal by Löwdin's method, and our own script averages over energy, so counts and shares are approximate.", "A shell's centre is the mean energy of the middle 80% of its filled states, over all its element's atoms, and its marks are the means around their 10% and 90% points. Its count includes its share of the bonds, so a formally empty shell has one too.", "Energies are from the Fermi level, and states are counted down to −12 eV, or −17 for La 5d. A shell may have gaps between its marks, so its centre is a mean and needn't be a level. Weight in a distant band can pull a mark far out, and the centre too.", "Densities of states are of both spins, and are converged to about 5%, except beside narrow peaks and in dips. Those at the Fermi level are averaged over about 0.1 eV, so beside a steep edge they take in its tail.", "The rest of the states lies in shells that aren't named, such as most elements' outer s, or in no orbital, as between the atoms. Most metals' empty p shells aren't projected on, so their neighbours' counts and shares take in part of that weight.", "The d shell of La is wide enough to take in part of the neighbours' states, so its weight in the filled states and at the Fermi level can be too high.", "The f shell of La is empty in the free atom, so its count is mixed in from other states, and its weight in the filled states and at the Fermi level depends much on the projection."], "caution": "The crystal's structure or ground state is in some doubt; see the notes after the results.", "structure": {"cell": {"a": 13.585, "b": 4.089, "c": 7.838}, "sites": [["La", "2e", 0.25, 0, 0.1362], ["La", "4i", 0.0391, 0, 0.7639], ["Mg", "2f", 0.25, 0.5, 0.7829], ["Mg", "4j", 0.1325, 0.5, 0.4354], ["Cu", "2e", 0.25, 0, 0.5533], ["Cu", "4j", 0.0916, 0.5, 0.0502]], "relaxed_in": "r²SCAN", "starting_structure": "a calculated one from the Alexandria database"}, "values": {"filled_shells": {"La 5d": {"electrons_per_atom": 2.6, "centre_eV": -1.64, "lower_mark_eV": -3.9, "upper_mark_eV": -0.2}, "La 4f": {"electrons_per_atom": 0.1, "centre_eV": -1.22, "lower_mark_eV": -3.4, "upper_mark_eV": -0.1}, "Cu 3d": {"electrons_per_atom": 9.7, "centre_eV": -3.21, "lower_mark_eV": -3.6, "upper_mark_eV": -2.8}}, "states_at_the_fermi_level_per_eV_per_atom": 0.9, "mean_states_per_eV_per_atom_in_ranges_from_the_fermi_level": {"−1.5 to 0 eV": 0.56, "−0.3 to 0 eV": 0.8, "0 to 0.3 eV": 0.96, "0 to 1.5 eV": 0.83}, "shares_at_the_fermi_level_percent": {"La 5d": 57, "La 4f": 6, "Cu 3d": 3, "the rest": 35}, "states_at_the_fermi_level_per_eV_per_atom_of_its_element": {"La 5d": 1.54, "La 4f": 0.16, "Cu 3d": 0.08}}, "ground_state": {"method": "r²SCAN", "program": "our DFT code", "energy_above_hull_meV_per_atom": 17, "magnetic_order": "none"}, "notes_on_the_results": {"notes": ["Within 1.5 eV of the Fermi level the density of states, per eV and atom and averaged over about 0.1 eV, is highest (0.98) at +0.50 eV. Within 1.5 eV of the Fermi level it is lowest (0.31) at −1.30 eV.", "The remaining notes are on the crystal's structure and ground state.", "Another structure of this formula, one from the Materials Project in space group P-62m, lies 8 meV per atom below the crystal."]}, "run_times": {"this_property": ["Our DFT code, r²SCAN single point with density of states (18 atoms, 135 k-points, 720-point k-mesh for the density of states): 42 s on 16 vCPUs (AMD EPYC)."]}}